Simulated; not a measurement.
{"formula": "Ti2Sn3", "space_group": "Cmce", "property": "Mössbauer parameters", "of": {"nucleus": "119Sn"}, "method": {"name": "r²SCAN", "program": "dft", "known_error": "In our tests its isomer shifts missed 27 measured ones by 0.12 mm/s on average, and its splittings were typically a quarter off, and too large for tin(II)."}, "notes": ["The parameters are for atoms at rest. The splitting has the sign of eQVzz, for the excited nucleus's tabulated quadrupole moment Q of −132 mb (Stone, IAEA, INDC(NDS)-0833, 2021). A site's number counts its element's sites in the structure's order.", "The isomer shift is against CaSnO₃ or SnO₂, from the density at the nucleus by a straight line that is fitted to measured shifts. How well it ranks similar crystals hasn't been tested.", "Spin–orbit coupling is left out, which can move the gradients at and beside Sn. In our tests it moved some heavy elements' by next to nothing, and Bi's in Bi₂Se₃ by over half."], "structure": {"cell": {"a": 5.967, "b": 19.99, "c": 7.022}, "sites": [["Ti", "8e", 0.25, 0.1631, 0.25], ["Ti", "8f", 0, 0.0807, 0.5472], ["Sn", "8e", 0.25, 0.0202, 0.25], ["Sn", "8f", 0, 0.1213, 0.9263], ["Sn", "8f", 0, 0.2244, 0.5713]], "relaxed_in": "r²SCAN", "starting_structure": "a measured one from the Crystallography Open Database"}, "values": {"sites": {"Sn1": {"isomer_shift_mm_per_s": 2.05, "quadrupole_splitting_mm_per_s": -2.44, "Vzz_1e21_V_per_m2": 29.5, "asymmetry": 0.07, "Vzz_axis": "at 88° to its shortest bond (to Ti)"}, "Sn2": {"isomer_shift_mm_per_s": 2.2, "quadrupole_splitting_mm_per_s": -2.82, "Vzz_1e21_V_per_m2": 32.3, "asymmetry": 0.57, "Vzz_axis": "at 87° to its shortest bond (to Ti)"}, "Sn3": {"isomer_shift_mm_per_s": 2.06, "quadrupole_splitting_mm_per_s": 2.05, "Vzz_1e21_V_per_m2": -24.0, "asymmetry": 0.44, "Vzz_axis": "at 31° to its shortest bond (to Ti)"}}, "mean_isomer_shift_mm_per_s": 2.1}, "ground_state": {"method": "r²SCAN", "program": "dft", "energy_above_hull_meV_per_atom": 0, "magnetic_order": "none"}, "notes_on_the_results": {"notes": ["By Löwdin's projections, Sn1's valence shell holds 1.43 s and 2.80 p electrons, of which the p orbital along the axis of Vzz holds 0.73 electrons, and the two across it 1.04 each on average; Sn2's valence shell holds 1.51 s and 2.73 p electrons, of which the p orbital along the axis of Vzz holds 0.67 electrons, and the two across it 1.03 each on average; Sn3's valence shell holds 1.49 s and 2.81 p electrons, of which the p orbital along the axis of Vzz holds 1.13 electrons, and the two across it 0.84 each on average. These counts move charge from anions to cations, so they compare only between sites with like neighbours, and to about 0.03 electron. They can explain a change of tens of percent in a gradient, but no smaller one. In a few test crystals an s electron was worth about +3.6 mm/s of shift, and a p electron −0.4."]}, "run_times": {"this_property": ["r²SCAN single point with electric field gradients, 2 runs (20 atoms): 10 s (216 k-points) and 20 s (480 k-points) on 16 vCPUs (AMD EPYC).", "r²SCAN single point (20 atoms, 216 k-points): 26 s on 16 vCPUs (AMD EPYC).", "Together these used 15 vCPU-minutes."]}}